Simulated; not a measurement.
{"formula": "La2WO6", "space_group": "P2/c", "property": "Bader charges", "method": {"name": "r²SCAN, with Bader's analysis of the density", "program": "our DFT code", "known_error": "In our tests on over 100 crystals, our DFT code's and VASP's mean charges of an element differed by 0.01 e in the median, and by about 0.3 e at most, in perchlorates, where our DFT code's match a calculation with all the electrons."}, "notes": ["Sites are numbered by element in the order of the structure's list, and are given only where an element's atoms differ by 0.05 e or more.", "A Bader charge is not an oxidation state: in a salt it's usually smaller, and in an alloy it also counts how the atoms share the space.", "Our own script averages the atoms' charges, and gives any maximum of the density on a bond between two like atoms of a non-metal or metalloid to those atoms.", "The values leave out spin–orbit coupling.", "The remaining notes are on the crystal's structure and ground state.", "In a wide-gap oxide of Ti, V, Nb, Ta, Mo or W, the gap in r²SCAN is typically 0 to 15% below the measured edge of absorption, by our tests."], "values": {"mean_charges_e": {"La": 2.21, "W": 3.09, "O": -1.25}, "charges_of_unlike_sites_e": {"La1": 2.24, "La2": 2.18, "La3": 2.21, "O1": -1.17, "O2": -1.18, "O3": -1.26, "O4": -1.32, "O5": -1.23, "O6": -1.33}, "mean_basin_volumes_Å3": {"La": 18.1, "W": 9.2, "O": 13.9}}, "structure": {"cell": {"a": 7.903, "b": 5.603, "c": 11.913, "beta": 102.71}, "sites": [["La", "2e", 0, 0.184, 0.25], ["La", "2f", 0.5, 0.2341, 0.25], ["La", "4g", 0.3037, 0.2946, 0.9248], ["W", "4g", 0.2219, 0.2531, 0.6125], ["O", "4g", -0.0019, 0.1392, 0.8912], ["O", "4g", 0.1441, 0.3511, 0.4614], ["O", "4g", 0.2068, 0.5008, 0.2227], ["O", "4g", 0.2764, 0.0419, 0.7631], ["O", "4g", 0.3613, -0.0094, 0.072], ["O", "4g", 0.4322, 0.468, 0.6035]], "relaxed_in": "r²SCAN", "starting_structure": "a calculated one from the Materials Project"}, "ground_state": {"method": "r²SCAN", "program": "our DFT code", "energy_above_hull_meV_per_atom": 19, "magnetic_order": "none"}, "notes_on_the_results": {"notes": ["The remaining notes are on the crystal's structure and ground state.", "The crystal lies 19 meV per atom above another structure of this formula, one from the Materials Project in space group P2_12_12_1."]}, "run_times": {"this_property": ["Our DFT code, r²SCAN single point with Bader charges (36 atoms, 80 k-points): 35 s on 16 vCPUs (AMD EPYC)."]}}